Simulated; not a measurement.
{"formula": "Cs3TiCl6", "space_group": "C2/c", "property": "surface energy and band edges", "of": {"face": "(1 1 1)", "termination": "Cs, with Cs at 0.61 Å and Cl at 0.93 Å beneath it as cut"}, "method": {"name": "r²SCAN+U+rVV10 (U = 1.4 eV on Ti) on a slab", "program": "dft", "known_error": "Magnets with a gap are untested, and on ten faces of other crystals ionisation energies were on average 0.8 eV too low in r²SCAN and 0.4 eV off in HSE06, and up to 1.7 and 1.1 too low. No slab in those tests had a U."}, "notes": ["The slab was started in the crystal's magnetic order, and no other was tried at the face.", "The band edges are the crystal's own, and leave out the face's states in the gap.", "The moments are sizes, for each element's outermost atoms, however deep those lie. Each is within a sphere whose radius is about 0.4 of its atom's shortest bond, so a change in that bond at the face changes the value by that alone.", "The cut breaks 15.7 Cs–Cl (3.33 to 4.13 Å) bonds per nm², for the two new faces together.", "The slab is bare and stoichiometric. A learned potential (PET-OMat) chose its cut and starting positions, from which r²SCAN+U+rVV10 relaxed it, with its middle held. A reconstruction may have been missed.", "The remaining notes are on the crystal's structure and ground state.", "In our tests on five chlorides and bromides, the gap in r²SCAN with a U was up to 1.5 eV too narrow.", "r²SCAN+U+rVV10 can choose the wrong magnetic order, or give one to a crystal that really has none.", "A U can give moments to a compound with one d electron that really has none, as it does the metal SrVO₃, and VO₂, whose ions really pair."], "caution": "Some of these results are doubtful; see the notes after them.", "values": {"surface_energy_J_per_m2": 0.23, "ionisation_energy_eV": 4.26, "electron_affinity_eV": 2.44, "gap_at_face_eV": 1.69, "filled_surface_states_above_valence_top_eV": 0.13, "tensile_surface_stress_averaged_over_directions_N_per_m": 0.1, "outer_atoms_move_out_from_slab_middle_A": {"Cs": -0.17}, "moment_within_spheres_of_topmost_atoms_μB": {"Ti": 0.83}, "their_moment_within_spheres_in_the_crystal_μB": {"Ti": 0.83}}, "structure": {"cell": {"a": 26.255, "b": 7.906, "c": 12.581, "beta": 100.24}, "sites": [["Cs", "8f", 0.0519, 0.2544, 0.931], ["Cs", "8f", 0.1531, 0.3158, 0.6452], ["Cs", "8f", 0.162, 0.19, 0.298], ["Ti", "4c", 0.25, 0.25, 0], ["Ti", "4e", 0, 0.2212, 0.25], ["Cl", "8f", 0.053, 0.4458, 0.1868], ["Cl", "8f", 0.053, 0.0052, 0.6865], ["Cl", "8f", 0.0548, 0.2239, 0.4247], ["Cl", "8f", 0.1772, 0.4347, 0.9225], ["Cl", "8f", 0.185, 0.0502, 0.0358], ["Cl", "8f", 0.2497, 0.1188, 0.8226]], "relaxed_in": "r²SCAN+U+rVV10 (U = 1.4 eV on Ti)", "starting_structure": "a calculated one from the Materials Cloud three-dimensional crystals database, as copied in the data set Massive Atomic Diversity", "slab": {"atoms": 120, "thickness_A": 18.9, "surface_cell": {"a": 13.71, "b": 14.86, "gamma": 90.5}}}, "ground_state": {"method": "r²SCAN+U+rVV10", "program": "dft", "energy_above_hull_meV_per_atom": 0, "magnetic_order": "ferromagnetic", "kind_of_order_is_decided_in_this_method": false}, "notes_on_the_results": {"notes": ["Those differ slightly, which adds to the error of any difference between the runs, and can by itself fail a check.", "A calculation of the band edges in HSE06 failed.", "In the slab's middle, the orbitals that have a U started from the crystal's own filling. Near its faces they went on from a thinner slab's, which had started from that too. The free atoms were slightly shaken. Some or all of the outer Ti ions ended in another filling than the crystal's. The outer ions' other fillings weren't searched, and one may lie lower.", "The remaining notes are on the crystal's structure and ground state.", "The magnetic order is undecided, since the lowest states are too close to rank with confidence. The spins lie 7.2 Å or more apart and hardly couple, so they would be paramagnetic at all but the lowest temperatures."]}, "run_times": {"this_property": ["The learned potential PET-OMat, first guess at the structure, which DFT may not use (40 atoms): 9 s on 4 vCPUs (Intel Xeon).", "The learned potential PET-OMat, screening and relaxations of candidate slabs, 4 runs: from 95 s (at most 96 atoms, 1 face) to 6.6 min (at most 96 atoms, 13 faces) on 16 vCPUs, summing to 14 min.", "r²SCAN+U+rVV10 relaxation in a fixed cell, 2 runs (4 k-points, spin-polarised, cell with vacuum): 5.3 min (120 atoms, 5 steps) and 8.6 min (80 atoms, 9 steps) on 32 vCPUs.", "r²SCAN+U+rVV10 relaxation in a fixed cell, 6 runs (spin-polarised): from 78 s (40 atoms, 12 k-points, 5 steps) to 14 min (40 atoms, 6 k-points, cell with vacuum, 7 steps) on 16 vCPUs, summing to 32 min.", "r²SCAN+U+rVV10 single point, 12 runs (spin-polarised): from 24 s (40 atoms, 16 k-points) to 6.5 min (80 atoms, 6 k-points, cell with vacuum) on 16 vCPUs, summing to 21 min.", "r²SCAN+U+rVV10 single point with band energies, 3 runs (spin-polarised): from 17 s (40 atoms, 6 k-points, bands at 1 k-point) to 13 min (120 atoms, 4 k-points, bands at 14 k-points, cell with vacuum) on 16 vCPUs, summing to 26 min.", "HSE06 single point with band energies (40 atoms, 6 k-points, bands at 1 k-point, spin-polarised): 75 s on 32 vCPUs (AMD EPYC).", "HSE06 single point, with its SCF unconverged, 2 runs (80 atoms, 1 k-point, spin-polarised, cell with vacuum): 3.7 to 5.4 h each on 16 vCPUs (AMD EPYC).", "r²SCAN+U+rVV10 single point, with its SCF unconverged, 4 runs (spin-polarised, cell with vacuum): from 23 min (80 atoms, 6 k-points) to 58 min (120 atoms, 4 k-points) on 32 vCPUs, summing to 3.0 h.", "r²SCAN+U+rVV10 single point, unfinished (80 atoms, 6 k-points, spin-polarised, cell with vacuum): 5.0 h on 32 vCPUs (AMD EPYC).", "HSE06 single point, unfinished (40 atoms, 6 k-points, spin-polarised, cell with vacuum): 20 h on 16 vCPUs (AMD EPYC).", "r²SCAN+U+rVV10 single point, out of memory, 3 runs (120 atoms, spin-polarised, cell with vacuum): from 12 s (4 k-points) to 59 s (20 k-points) on 32 vCPUs, summing to 90 s.", "r²SCAN+U+rVV10 single point (120 atoms, 4 k-points, spin-polarised, cell with vacuum): 97 min on 32 vCPUs (Intel Xeon).", "Together these used 809 vCPU-hours.", "These runs were for 6 cuts of its faces together."]}}